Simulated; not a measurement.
{"material": "amorphous SiO₂/largely crystalline HfO₂ with an oxide layer of 75% B and 25% Ba", "family": "dipole layers between amorphous silica and largely crystalline hafnia", "design": {"dopant": "B", "codopant": "Ba", "share": 25}, "added_cations_1e14_per_cm2": {"B": 5.44, "Ba": 1.81}, "method": "Learned potentials made this structure. NEP89 quenched the two films, and PET-MAD relaxed them, and then, with every mass set to 25 u, melted the middle of the stack at 5000 K, held it at 3200 K for 4.5 ps, cooled it to 1400 K in 9 ps and then to 100 K, and relaxed it. r²SCAN at 500 eV (PAW, Γ point, dipole correction) then relaxed it for up to 12 steps, towards 0.12 eV/Å. Atoms tagged 0 stayed where the potentials put them, and those tagged 2 moved as one body. The undoped stacks' and crystalline oxides' values were calculated beforehand in the DFT code, with the same PAW files. A threshold shift is the vacuum step of a blank, which is the same stack with a layer of HfO₂, less this stack's.", "check_against_measurements": "This method missed its check: for six elements, differences between mean shifts were 0.32 V off, where 0.25 was allowed and predicting no change gives 0.44. That supports a large change's direction, and not its size. The other quantities are unchecked. No measured shift was compared for B. No measured shift was compared for Ba.", "limits": "There is no silicon channel, gate metal or fixed charge, and the layer was put at the interface by hand. The potentials have no explicit long-range electrostatics. PET-MAD's energies favour large dipoles more than r²SCAN's do, so it probably exaggerates differences between layers. The slab's free faces can set its gap. The melt's height is fixed by an assumed volume for each oxide, which the added thickness mostly repeats.", "note": "This is one small glass. Its step scatters from glass to glass by 0.6 to 1.2 V, depending on the layer, so only the mean of many is a prediction. A state's shares are as the DFT code divides it among the atoms, and another division would give other shares.", "zero_of_the_shifts": "The blank only adds HfO₂ to HfO₂, which should shift nothing, yet its vacuum step lies 0.26 ± 0.05 V from that of the stack with no layer, for an unknown cause. So the zero of these shifts is unsure by about that much, and those from the blank were mostly more negative than the measured ones.", "threshold_shift_of_all_cells_V": {"mean": -0.662, "standard_error": 0.083, "cells": 128, "mean_from_the_stack_with_no_layer": -0.397}, "r2SCAN": {"vacuum_step_hafnia_less_silica_eV": -1.368, "slab_gap_eV": 3.852, "highest_filled_state_shares": {"O": 0.94, "Si": 0.04, "Hf": 0.0, "B": 0.0, "Ba": 0.01}, "lowest_empty_state_shares": {"O": 0.48, "Si": 0.0, "Hf": 0.52, "B": 0.0, "Ba": 0.0}, "threshold_shift_V": -0.408, "largest_force_left_eV_per_angstrom": 0.232, "dopants": {"B": {"effective_coordination_number": 3.06, "oxygen_bond_angstrom": 1.382, "share_of_its_oxygens_on_Si": 0.41, "share_of_its_oxygens_on_Hf": 0.53}, "Ba": {"effective_coordination_number": 3.88, "oxygen_bond_angstrom": 2.643, "share_of_its_oxygens_on_Si": 0.44, "share_of_its_oxygens_on_Hf": 0.56}}, "Si_O_Si_bridges": 40, "oxygens_on_one_Si": 16, "O_O_bonds": 0}, "structure_from_the_learned_potentials": {"cell_angstrom": [10.5, 10.5, 29.0], "elements": "O O Si O Si Si Si O O O O Si O O O O O O O Si O Si O Si O Si Si O O Si O Si O O O O O Si O O Si O Si Si O O Si O O O O Si Si O O O Si O Si O O O O O O O O Si O Si Si O O O O O Hf O O Hf Hf Hf O O Hf O O O O O Hf O O Hf Hf Hf Hf O O O O O Hf O Hf O O O Hf O O O O O O O Hf Hf Hf Hf Hf O Hf Hf O O O O O O Hf O O Hf O O O Hf O O Hf O O O B B O O O Ba O O B O O Ba B B B O O O O", "tags": "1010111001001001011010101001001001000011101110100000010011100111011000101121211111112112222112121211112112212112222211111121211111112111122111111111111111111111111", "positions_angstrom": [[3.755, 1.417, 9.863], [4.858, 1.587, 7.498], [5.129, 7.07, 9.312], [4.294, 5.002, 6.576], [0.81, 3.671, 11.588], [5.531, 0.724, 14.864], [5.248, 4.125, 12.987], [9.667, 4.363, 5.981], [8.791, 8.791, 8.124], [4.706, 3.228, 11.741], [9.619, 6.216, 7.644], [8.195, 3.984, 6.601], [4.428, 6.64, 10.696], [8.882, 0.385, 5.029], [7.023, 5.058, 6.245], [10.303, 3.775, 10.256], [2.601, 3.229, 5.765], [2.157, 2.945, 11.053], [8.09, 2.415, 10.57], [2.325, 1.642, 5.866], [9.178, 8.359, 17.233], [7.65, 1.052, 5.875], [0.197, 2.792, 12.766], [9.894, 7.629, 8.38], [5.715, 8.384, 12.228], [5.708, 5.776, 6.833], [1.197, 8.036, 6.105], [5.997, 7.727, 17.323], [0.794, 8.129, 7.702], [0.125, 5.529, 6.55], [5.999, 8.405, 9.609], [8.999, 10.402, 8.13], [2.305, 1.253, 7.469], [3.311, 7.743, 12.886], [0.942, 1.291, 5.123], [7.701, 0.554, 7.427], [5.988, 5.991, 8.421], [3.509, 1.893, 8.375], [7.149, 10.359, 10.936], [7.937, 7.775, 11.203], [4.635, 7.137, 12.27], [0.524, 9.231, 5.252], [6.716, 8.808, 11.022], [3.523, 2.127, 11.37], [9.571, 6.046, 12.311], [8.339, 3.732, 8.198], [10.134, 9.601, 16.662], [3.242, 3.494, 8.385], [4.696, 9.592, 6.941], [5.389, 7.23, 6.171], [7.774, 2.646, 5.822], [4.857, 0.524, 6.24], [4.173, 8.086, 6.849], [8.152, 5.22, 10.305], [3.883, 7.493, 8.343], [3.593, 0.827, 5.256], [8.724, 3.749, 9.816], [5.363, 5.78, 12.9], [8.892, 6.527, 10.939], [1.544, 5.079, 7.21], [6.196, 0.616, 5.342], [1.244, 5.195, 12.099], [6.34, 1.323, 13.56], [10.049, 7.231, 9.947], [0.556, 6.672, 5.484], [9.362, 0.378, 9.608], [4.041, 0.279, 14.419], [10.387, 0.167, 5.609], [2.803, 8.039, 5.988], [2.924, 4.26, 6.98], [8.477, 0.833, 10.915], [10.269, 0.291, 7.22], [4.901, 2.69, 20.826], [8.383, 0.961, 21.119], [6.021, 4.451, 22.147], [1.32, 4.822, 16.134], [1.746, 6.197, 23.124], [4.92, 6.172, 20.688], [8.45, 2.136, 14.293], [1.398, 6.464, 19.475], [3.907, 7.677, 17.287], [1.715, 8.448, 14.364], [2.856, 2.18, 13.515], [8.418, 7.948, 21.205], [9.432, 0.948, 22.902], [7.634, 9.516, 19.396], [2.53, 9.623, 21.273], [6.02, 0.95, 22.154], [8.218, 2.698, 23.248], [3.076, 7.949, 23.085], [6.909, 6.203, 21.529], [1.14, 9.528, 17.337], [4.293, 9.654, 17.852], [1.747, 9.694, 23.127], [4.022, 7.956, 21.264], [6.91, 2.699, 21.529], [1.326, 2.411, 19.515], [8.216, 6.193, 23.244], [1.687, 2.516, 17.59], [1.818, 10.39, 13.494], [9.381, 0.4, 17.293], [7.511, 6.286, 19.52], [9.433, 4.449, 22.889], [0.839, 7.532, 12.72], [6.146, 2.824, 17.571], [3.072, 0.946, 23.075], [10.495, 2.69, 22.185], [0.708, 7.057, 15.46], [6.91, 9.7, 21.532], [8.432, 4.484, 21.154], [4.369, 5.726, 16.781], [8.215, 9.694, 23.255], [10.494, 6.196, 22.188], [10.494, 9.694, 22.197], [6.019, 7.95, 22.156], [0.707, 4.444, 23.962], [3.998, 4.433, 21.255], [4.0, 0.913, 21.243], [6.198, 9.689, 17.585], [8.537, 4.525, 19.024], [2.996, 4.433, 17.348], [7.505, 4.312, 17.294], [9.432, 7.949, 22.897], [8.905, 7.81, 19.153], [3.074, 4.45, 23.074], [0.358, 8.237, 19.702], [4.461, 3.396, 18.261], [5.001, 9.692, 20.666], [2.911, 2.875, 15.776], [3.013, 7.891, 19.327], [10.195, 1.222, 13.894], [9.853, 2.933, 19.079], [0.706, 0.949, 23.971], [8.776, 1.118, 19.032], [3.23, 8.186, 15.571], [4.196, 4.006, 14.226], [2.46, 6.237, 21.259], [1.746, 2.696, 23.122], [0.705, 7.943, 23.969], [6.279, 10.008, 15.622], [1.83, 9.753, 19.172], [2.874, 0.982, 19.502], [0.318, 0.616, 19.625], [2.431, 2.78, 21.26], [3.076, 0.672, 13.442], [3.315, 3.005, 14.469], [10.353, 9.7, 15.041], [1.963, 6.556, 17.499], [6.745, 3.674, 13.504], [6.813, 6.177, 15.563], [10.02, 5.924, 18.902], [6.916, 1.051, 18.056], [1.231, 6.142, 16.275], [0.746, 1.826, 15.485], [2.195, 4.512, 19.306], [2.02, 9.221, 10.99], [1.677, 2.326, 16.239], [7.221, 2.366, 13.799], [0.445, 6.266, 12.438], [5.55, 2.021, 15.874], [3.548, 0.628, 12.052], [9.389, 0.477, 12.169], [7.287, 2.898, 19.53]]}, "structure_after_r2SCAN": {"cell_angstrom": [10.5, 10.5, 29.0], "elements": "O O Si O Si Si Si O O O O Si O O O O O O O Si O Si O Si O Si Si O O Si O Si O O O O O Si O O Si O Si Si O O Si O O O O Si Si O O O Si O Si O O O O O O O O Si O Si Si O O O O O Hf O O Hf Hf Hf O O Hf O O O O O Hf O O Hf Hf Hf Hf O O O O O Hf O Hf O O O Hf O O O O O O O Hf Hf Hf Hf Hf O Hf Hf O O O O O O Hf O O Hf O O O Hf O O Hf O O O B B O O O Ba O O B O O Ba B B B O O O O", "tags": "1010111001001001011010101001001001000011101110100000010011100111011000101121211111112112222112121211112112212112222211111121211111112111122111111111111111111111111", "positions_angstrom": [[3.605, 1.481, 9.922], [4.858, 1.587, 7.498], [5.132, 7.058, 9.288], [4.294, 5.002, 6.576], [0.557, 3.834, 11.661], [4.866, 0.844, 15.04], [4.726, 4.193, 13.186], [9.667, 4.363, 5.981], [8.791, 8.791, 8.124], [4.289, 3.25, 11.937], [9.619, 6.216, 7.644], [8.195, 3.984, 6.601], [4.606, 6.394, 10.631], [8.882, 0.385, 5.029], [7.023, 5.058, 6.245], [10.134, 3.958, 10.296], [2.601, 3.229, 5.765], [1.851, 3.051, 11.093], [7.957, 2.482, 10.536], [2.325, 1.642, 5.866], [8.088, 8.829, 17.534], [7.65, 1.052, 5.875], [-0.193, 3.022, 12.809], [9.894, 7.629, 8.38], [5.671, 8.279, 12.219], [5.708, 5.776, 6.833], [1.197, 8.036, 6.105], [5.001, 7.98, 17.651], [0.794, 8.129, 7.702], [0.125, 5.529, 6.55], [5.926, 8.432, 9.611], [8.999, 10.402, 8.13], [2.305, 1.253, 7.469], [3.099, 7.824, 12.347], [0.942, 1.291, 5.123], [7.701, 0.554, 7.427], [5.988, 5.991, 8.421], [3.509, 1.893, 8.375], [6.978, 10.427, 10.954], [7.953, 7.946, 11.13], [4.471, 7.127, 12.101], [0.524, 9.231, 5.252], [6.619, 8.845, 11.026], [3.175, 2.184, 11.37], [9.386, 6.149, 12.322], [8.339, 3.732, 8.198], [9.094, 10.024, 16.934], [3.242, 3.494, 8.385], [4.696, 9.592, 6.941], [5.389, 7.23, 6.171], [7.774, 2.646, 5.822], [4.857, 0.524, 6.24], [4.173, 8.086, 6.849], [8.002, 5.326, 10.274], [3.883, 7.493, 8.343], [3.593, 0.827, 5.256], [8.582, 3.84, 9.823], [4.896, 5.826, 13.056], [8.794, 6.605, 10.909], [1.544, 5.079, 7.21], [6.196, 0.616, 5.342], [1.052, 5.306, 12.266], [5.773, 1.399, 13.8], [10.028, 7.233, 9.954], [0.556, 6.672, 5.484], [9.247, 0.4, 9.625], [3.449, 0.309, 14.5], [10.387, 0.167, 5.609], [2.803, 8.039, 5.988], [2.924, 4.26, 6.98], [8.311, 0.896, 10.891], [10.269, 0.291, 7.22], [3.848, 3.032, 21.038], [7.321, 1.299, 21.359], [4.958, 4.784, 22.387], [0.394, 5.17, 16.297], [0.683, 6.53, 23.364], [3.864, 6.51, 20.924], [7.957, 2.216, 14.242], [0.384, 6.791, 19.699], [2.929, 8.065, 17.546], [0.581, 8.799, 14.812], [2.242, 2.273, 13.876], [7.362, 8.252, 21.452], [8.368, 1.281, 23.141], [6.588, 9.794, 19.69], [1.472, 9.963, 21.523], [4.956, 1.283, 22.394], [7.154, 3.031, 23.488], [2.012, 8.282, 23.325], [5.846, 6.536, 21.768], [0.094, 9.867, 17.616], [3.424, 10.0, 17.95], [0.683, 10.027, 23.367], [2.969, 8.294, 21.512], [5.846, 3.032, 21.769], [0.364, 2.772, 19.686], [7.152, 6.526, 23.484], [0.778, 2.904, 17.767], [1.136, 10.573, 13.73], [8.406, 0.862, 17.532], [6.474, 6.598, 19.761], [8.37, 4.782, 23.128], [0.56, 7.531, 13.22], [5.192, 3.068, 17.731], [2.008, 1.279, 23.314], [9.431, 3.024, 22.425], [-0.446, 7.415, 15.886], [5.846, 10.033, 21.772], [7.372, 4.808, 21.398], [3.376, 6.111, 16.945], [7.151, 10.027, 23.494], [9.43, 6.529, 22.428], [9.43, 10.027, 22.437], [4.955, 8.283, 22.395], [-0.357, 4.777, 24.201], [2.925, 4.77, 21.488], [2.944, 1.255, 21.486], [5.343, 9.936, 17.812], [7.494, 4.862, 19.257], [2.066, 4.807, 17.556], [6.521, 4.589, 17.504], [8.368, 8.282, 23.137], [7.872, 8.13, 19.422], [2.01, 4.783, 23.313], [-0.683, 8.549, 19.98], [3.525, 3.713, 18.382], [3.938, 10.029, 20.916], [2.106, 3.305, 15.981], [1.989, 8.268, 19.549], [9.761, 1.482, 13.92], [8.882, 3.315, 19.326], [-0.358, 1.282, 24.21], [7.779, 1.53, 19.298], [2.195, 8.482, 15.79], [3.632, 4.132, 14.402], [1.406, 6.583, 21.499], [0.682, 3.028, 23.362], [-0.358, 8.276, 24.209], [5.611, 10.166, 15.865], [0.718, 10.096, 19.476], [1.841, 1.29, 19.714], [-0.72, 0.991, 19.897], [1.377, 3.091, 21.496], [2.453, 0.836, 13.639], [2.687, 3.194, 14.723], [9.403, 10.028, 15.312], [0.983, 6.854, 17.757], [6.192, 3.741, 13.746], [5.724, 6.478, 15.77], [9.009, 6.25, 19.144], [5.922, 1.333, 18.362], [0.212, 6.459, 16.544], [0.086, 1.999, 15.669], [1.286, 4.846, 19.568], [1.496, 9.288, 11.274], [0.909, 2.654, 16.424], [6.674, 2.435, 13.935], [0.221, 6.33, 12.663], [4.725, 2.151, 16.036], [2.887, 0.818, 12.2], [9.198, 0.569, 12.173], [6.279, 3.231, 19.76]]}, "run_times": ["melt and quench of 2 cells with the learned potential PET-MAD, 64 runs (163 atoms): 2,264 to 5,945 s each on 4 vCPUs (AMD EPYC, Intel Xeon).", "r²SCAN relaxation, 128 runs (163 atoms): 100 to 1,123 s each on 16 vCPUs (AMD EPYC, Intel Xeon).", "HSE06 single point, 4 runs (163 atoms): 363 to 443 s each on 16 vCPUs (AMD EPYC)."]}